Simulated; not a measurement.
{"molecule": "MnS2", "what": "How manganese disulfide ionises, takes up an electron and breaks into ions, in the gas", "formula": "MnS2", "about": "Each species is calculated as one molecule in vacuum, in its lowest form found. Molecules are chosen to fill series, and some have never been made.", "series": ["The ions of MS2, in the gas", "Ions by the loss of S from MS2, in the gas"], "method": {"program": "PySCF 2.15.1, with density fitting. Our own code converges most of its orbitals, by direct minimisation, moves the atoms, and does some of its sums in a faster order.", "structures": "Relaxed in ωB97X-D3(BJ) and def2-TZVP (def2-SVP on C and H past 12 atoms), with core potentials beyond Kr, and with diffuse s and p functions for an anion. Differences of its forces gave the harmonic vibrations. Hirshfeld's charges and spins rest on spherical, spin-restricted Hartree–Fock atoms in their ground configurations, with fractional fillings.", "search": "A neutral's shapes, conformers and spins were searched with the learned potential OrbMol-v2, and then with DFT. Each ion was relaxed in its likely spins, first in def2-SVP, from the neutral's structure, from forms that the potential proposed and, with up to 8 atoms, from stretched and bent ones. It's the lowest form that any start reached, even if its bonds changed. Other isomers weren't searched for, and may lie lower.", "energies": "Differences of single points on those structures, with all electrons and scalar relativity (X2C), in x2c-TZVPPall with diffuse s, p and d functions (on H, x2c-TZVPall with a diffuse s). Each electronic state is the lowest found in ωB97X-D3(BJ), and the other methods start from it. Open shells are unrestricted, and so is a singlet where that was found to lower it. The main method is ωB97M-V, whose VV10 term is added after convergence, and B2GP-PLYP is a double hybrid. Each species has the spin that is lowest in ωB97M-V, unless all three other functionals put another lower. PBE0, and r²SCAN more so, tend to spread a hole or an extra electron too widely, which makes such ions too stable. An anion counts only if it holds its electron, in ωB97M-V and at its own structure, since the energy of one that doesn't depends on the basis.", "CCSD(T)": "On BHandHLYP's determinant of the same state, in x2c-QZVPPall with diffuse s to f functions (on H, x2c-TZVPPall with diffuse s and p). The empty orbitals are cut to the natural ones with fillings over about 10⁻⁴, and MP2 adds the rest. The valence is correlated, with the outer core of groups 1 to 12 and the filled d shell of groups 13 and 14. It isn't extrapolated to a complete basis.", "shared_terms": "Every method's value includes the same spin–orbit shift, from two-component X2C with Boettger's screening, in a split-valence basis, with 30% exact and 70% non-collinear Slater exchange, whose spin part is scaled where a transition metal's spin would otherwise change. In tests that scaling itself lowered a state by up to 0.14 eV (2% of an ionisation energy), and which states had it isn't recorded. The shift can also miss much of a degenerate level's lowering, which matters most in small radicals of heavy metals. Adiabatic values and thresholds are for 0 K, with the same unscaled zero-point energies. Vertical ones have none. An affinity is positive where the anion lies below the neutral."}, "checks_against_measurements": ["On 24 measured vertical ionisation energies of transition metals' compounds (d⁰ and d¹⁰ halides and oxides, metallocenes and two carbonyls), ωB97M-V is off by a mean of 0.22 eV (2.3%), which passes the limit of 5% that was set beforehand, as do its trends. It had no case like this one, so this counts as unchecked.", "On 23 measured adiabatic ionisation energies of transition metals' compounds (small oxides, carbonyls, Cp compounds and three monofluorides), ωB97M-V is off by a mean of 0.22 eV (2.9%), which passes the limit of 5% that was set beforehand, as do its trends. It had no case like this one, so this counts as unchecked.", "On 36 measured adiabatic electron affinities of transition metals' compounds (mostly oxides and carbonyls, with only two halides), ωB97M-V is off by a mean of 0.20 eV (9.8%), which passes the limit of 12% that was set beforehand, as do its trends. It had no case like this one, so this counts as unchecked.", "On 14 measured vertical detachment energies (two thirds of them of metal halides' closed-shell anions), ωB97M-V is off by a mean of 0.13 eV (2.7%), but that is too few to judge. It gave no value for 1 more. Its mean signed error is -2.0%, and its largest is 0.22 eV. Its differences between related molecules are 17% off, and 5 of the 5 that are clearly not zero have the right sign. The other methods' mean errors are PBE0-D3(BJ) 11.1% on 14, r²SCAN-D4 15.0% on 14, B2GP-PLYP-D3(BJ) 5.4% on 14, CCSD(T) 1.2% on 14.", "On 16 measured thresholds of dissociative ionisation (of halomethanes, three hydrides and three carbonyls), ωB97M-V is off by a mean of 0.25 eV (2.1%), which passes the limit of 3% that was set beforehand, as do its trends. It had no case like this one, so this counts as unchecked.", "Vertical affinities and the other thresholds have no check of their own."], "check_of_the_search": "120 of these molecules, of up to 25 atoms, were drawn at random and calculated again from other starts, with twice the search. Of 63 main-group ones, 59 kept their ionisation energies and adiabatic affinity within 0.05 eV (about 0.5% of an ionisation energy), and in 1 a value changed by over 0.2 eV or only one search found the ion. Of 57 with a transition metal, 54 kept their ionisation energies and adiabatic affinity within 0.05 eV (about 0.5% of an ionisation energy), and in none a value changed by over 0.2 eV or only one search found the ion.", "check_in_a_second_code": "Psi4 1.11 repeated ωB97M-V's single points for 56 small molecules drawn at random, from its own first guess and with no search for the electronic state. Of 99 adiabatic ionisation energies and affinities, 88 agree within 0.02 eV (about 0.2% of an ionisation energy, or 1% of an affinity), and 9 differ by over 0.1 eV. In 8 of those Psi4's total energies are the higher, as they would be if it stopped in a higher state. The median difference is 0.3 meV. ", "doubts": ["Some of these results are doubtful; see the notes after them."], "ionisation": {"vertical_ionisation_energy": {"eV": {"ωB97M-V": 9.29, "PBE0-D3(BJ)": 9.02, "r²SCAN-D4": 9.05, "B2GP-PLYP-D3(BJ)": 9.11, "CCSD(T)": 9.22}, "agreement": "They agree on its sign, and span 0.27 eV (3% of ωB97M-V's).", "of_which_eV": {"spin–orbit": 0.0}}, "adiabatic_ionisation_energy": {"the_ion_is": "rearranged", "eV": {"ωB97M-V": 7.97, "PBE0-D3(BJ)": 8.2, "r²SCAN-D4": 8.45, "B2GP-PLYP-D3(BJ)": 8.15, "CCSD(T)": 8.45}, "agreement": "They agree on its sign, and span 0.48 eV (6% of ωB97M-V's).", "of_which_eV": {"zero-point": 0.02, "spin–orbit": -0.01}}, "the_ion's_relaxation_from_the_neutral's_structure_in_ωB97M-V_eV": -1.32, "the_orbital_that_is_emptied_in_ωB97M-V": {"percent_on": {"S 3p": 95}, "rms_radius_Å": 2.4, "without_that_electron_it_is_a": "triplet"}, "notes": ["MnS2⁺ has 1 new S–S contact at a bonding distance (1.94 Å).", "A spectrum is unlikely to show the adiabatic value, since that form is so unlike the neutral, and a barrier may lie between them.", "In the search's def2-SVP, the lowest form with the neutral's bonds is a triplet 1.0 eV higher, which may not be a minimum."]}, "attachment": {"vertical_electron_affinity": {"eV": {"ωB97M-V": 2.97, "PBE0-D3(BJ)": 3.12, "r²SCAN-D4": 3.13, "B2GP-PLYP-D3(BJ)": 3.07, "CCSD(T)": 3.16}, "agreement": "They agree on its sign, and span 0.19 eV (6% of ωB97M-V's).", "of_which_eV": {"spin–orbit": 0.02}}, "adiabatic_electron_affinity": {"eV": {"ωB97M-V": 2.99, "PBE0-D3(BJ)": 3.12, "r²SCAN-D4": 3.15, "B2GP-PLYP-D3(BJ)": 3.0, "CCSD(T)": 3.17}, "agreement": "They agree on its sign, and span 0.18 eV (6% of ωB97M-V's).", "of_which_eV": {"zero-point": 0.0, "spin–orbit": 0.02}}, "anion's_vertical_detachment_energy": {"eV": {"ωB97M-V": 3.03, "PBE0-D3(BJ)": 3.13, "r²SCAN-D4": 3.08, "B2GP-PLYP-D3(BJ)": 3.07, "CCSD(T)": 3.19}, "agreement": "They agree on its sign, and span 0.16 eV (5% of ωB97M-V's).", "of_which_eV": {"spin–orbit": 0.02}}, "the_ion's_relaxation_from_the_neutral's_structure_in_ωB97M-V_eV": -0.03, "the_extra_electron's_orbital_in_the_relaxed_anion_in_ωB97M-V": {"percent_on": {"S 3p": 92, "Mn 3d": 4}, "rms_radius_Å": 2.4, "without_that_electron_it_is_a": "quartet"}}, "breaking": {"a_threshold_is": "The least energy that an electron has to bring, for two parts at rest in their lowest forms. An ion can appear later than that, since no barrier or rate of breaking is calculated, and attachment happens only at the molecule's resonances, which aren't calculated either. A negative threshold means that the step gives out energy. To break a bond into neutrals or an ion pair, an electron usually has to excite the molecule first, which can take several eV more than the energy given. Only the breaks that are listed were calculated, and another, such as one within a ligand or the loss of H2 or HX, may need less.", "breaks": [{"parts": [{"species": "MnS", "name": "manganese monosulfide", "spins": {"MnS": "sextet", "MnS⁺": "quintet", "MnS⁻": "septet"}, "in_ωB97M-V_eV": {"adiabatic ionisation energy": 7.93, "adiabatic electron affinity": 1.83}}, {"species": "S", "name": "sulfur atom", "spins": {"S": "triplet", "S⁺": "quartet", "S⁻": "doublet"}, "in_ωB97M-V_eV": {"adiabatic ionisation energy": 10.38, "adiabatic electron affinity": 2.13}}], "thresholds": [{"bond dissociation energy at 0 K": "MnS2 → MnS + S", "eV": {"ωB97M-V": 3.02, "PBE0-D3(BJ)": 2.94, "r²SCAN-D4": 3.11, "B2GP-PLYP-D3(BJ)": 2.87, "CCSD(T)": 2.82}, "agreement": "They agree on its sign, and span 0.29 eV (10% of ωB97M-V's).", "of_which_eV": {"zero-point": -0.02, "spin–orbit": 0.0}}, {"dissociative ionisation": "e⁻ + MnS2 → MnS⁺ + S + 2 e⁻", "eV": {"ωB97M-V": 10.95, "PBE0-D3(BJ)": 10.99, "r²SCAN-D4": 11.36, "B2GP-PLYP-D3(BJ)": 10.8, "CCSD(T)": 10.89}, "agreement": "They agree on its sign, and span 0.56 eV (5% of ωB97M-V's).", "of_which_eV": {"zero-point": -0.03, "spin–orbit": -0.01}, "dissociation_energy_of_MnS2⁺_into_these_in_ωB97M-V_eV": 2.97}, {"dissociative ionisation": "e⁻ + MnS2 → MnS + S⁺ + 2 e⁻", "eV": {"ωB97M-V": 13.4, "PBE0-D3(BJ)": 13.33, "r²SCAN-D4": 13.48, "B2GP-PLYP-D3(BJ)": 13.13, "CCSD(T)": 13.07}, "agreement": "They agree on its sign, and span 0.41 eV (3% of ωB97M-V's).", "of_which_eV": {"zero-point": -0.02, "spin–orbit": 0.0}, "dissociation_energy_of_MnS2⁺_into_these_in_ωB97M-V_eV": 5.43}, {"dissociative attachment": "e⁻ + MnS2 → MnS⁻ + S", "eV": {"ωB97M-V": 1.19, "PBE0-D3(BJ)": 1.17, "r²SCAN-D4": 1.4, "B2GP-PLYP-D3(BJ)": 1.0, "CCSD(T)": 0.92}, "agreement": "They agree on its sign, and span 0.48 eV (40% of ωB97M-V's).", "of_which_eV": {"zero-point": -0.03, "spin–orbit": 0.0}, "dissociation_energy_of_MnS2⁻_into_these_in_ωB97M-V_eV": 4.18}, {"dissociative attachment": "e⁻ + MnS2 → MnS + S⁻", "eV": {"ωB97M-V": 0.89, "PBE0-D3(BJ)": 0.87, "r²SCAN-D4": 0.98, "B2GP-PLYP-D3(BJ)": 0.86, "CCSD(T)": 0.79}, "agreement": "They agree on its sign, and span 0.19 eV (21% of ωB97M-V's).", "of_which_eV": {"zero-point": -0.02, "spin–orbit": -0.02}, "dissociation_energy_of_MnS2⁻_into_these_in_ωB97M-V_eV": 3.88}, {"ion pair": "e⁻ + MnS2 → MnS⁺ + S⁻ + e⁻", "eV": {"ωB97M-V": 8.82, "PBE0-D3(BJ)": 8.92, "r²SCAN-D4": 9.23, "B2GP-PLYP-D3(BJ)": 8.8, "CCSD(T)": 8.87}, "agreement": "They agree on its sign, and span 0.43 eV (5% of ωB97M-V's).", "of_which_eV": {"zero-point": -0.03, "spin–orbit": -0.02}}]}], "notes": ["In ωB97M-V the lowest dissociative ionisation here is e⁻ + MnS2 → MnS⁺ + S + 2 e⁻, at 10.95 eV. It's the lowest in the other methods too.", "In ωB97M-V the lowest dissociative attachment here is e⁻ + MnS2 → MnS + S⁻, at 0.89 eV. It's the lowest in the other methods too."]}, "structures": [{"species": "MnS2", "spin": "quartet", "⟨S²⟩_in_ωB97M-V": 5.44, "spins_relaxed": ["doublet", "quartet"], "starts_relaxed": {"by the learned potential": 18, "by DFT": 10}, "in_ωB97X-D3(BJ)": {"parts": [{"part": "Mn", "count": 1, "Hirshfeld_charge_e": 0.43, "Hirshfeld_spin": 4.5}, {"part": "S", "count": 2, "distances_Å": {"Mn–S": 2.201}, "Hirshfeld_charge_e": -0.22, "Hirshfeld_spin": -0.75}], "angles_degrees": {"S–Mn–S": [180]}, "zero_point_energy_eV": 0.055, "harmonic_wavenumbers_cm⁻¹": "62 63 307 462", "atoms_Å": "Mn 0.000 0.000 0.000; S -1.844 0.472 1.105; S 1.842 -0.476 -1.106"}}, {"species": "MnS2⁺", "spin": "triplet", "⟨S²⟩_in_ωB97M-V": 3.23, "spins_relaxed": ["singlet", "triplet", "quintet"], "starts_relaxed": {"by the learned potential": 24, "by DFT": 8}, "in_ωB97X-D3(BJ)": {"parts": [{"part": "Mn", "count": 1, "Hirshfeld_charge_e": 0.65, "Hirshfeld_spin": 3.27}, {"part": "S", "count": 2, "distances_Å": {"Mn–S": 2.237}, "Hirshfeld_charge_e": 0.17, "Hirshfeld_spin": -0.63}], "angles_degrees": {"S–Mn–S": [51]}, "zero_point_energy_eV": 0.075, "harmonic_wavenumbers_cm⁻¹": "172 339 693", "atoms_Å": "Mn 0.000 0.000 0.000; S -0.700 -1.630 1.362; S 0.918 -2.007 0.365"}}, {"species": "MnS2⁻", "spin": "quintet", "⟨S²⟩_in_ωB97M-V": 6.65, "spins_relaxed": ["singlet", "triplet", "quintet"], "starts_relaxed": {"by the learned potential": 24, "by DFT": 8}, "in_ωB97X-D3(BJ)": {"parts": [{"part": "Mn", "count": 1, "Hirshfeld_charge_e": 0.16, "Hirshfeld_spin": 4.52}, {"part": "S", "count": 1, "distances_Å": {"Mn–S": 2.122}, "Hirshfeld_charge_e": -0.68, "Hirshfeld_spin": 0.03}, {"part": "S", "count": 1, "distances_Å": {"Mn–S": 2.204}, "Hirshfeld_charge_e": -0.47, "Hirshfeld_spin": -0.56}], "angles_degrees": {"S–Mn–S": [180]}, "zero_point_energy_eV": 0.057, "harmonic_wavenumbers_cm⁻¹": "52 96 276 490", "atoms_Å": "Mn 0.000 0.000 0.000; S -1.768 0.460 1.079; S 1.836 -0.478 -1.120"}}], "notes_on_the_results": {"doubts": ["ωB97M-V is 0.48 eV from CCSD(T) for the adiabatic ionisation energy, so the main value is unsure.", "In ωB97M-V, MnS2 is a mixture of spins (⟨S²⟩ is 5.44, against 3.75 for a pure quartet), and no energy is corrected for that.", "In ωB97M-V, MnS2⁺ is a mixture of spins (⟨S²⟩ is 3.23, against 2.00 for a pure triplet), and no energy is corrected for that.", "In ωB97M-V, MnS2⁻ is a mixture of spins (⟨S²⟩ is 6.65, against 6.00 for a pure quintet), and no energy is corrected for that.", "In ωB97M-V, MnS⁺ is a mixture of spins (⟨S²⟩ is 6.86, against 6.00 for a pure quintet), and no energy is corrected for that.", "The quintet of MnS⁻ lies too close to its septet to be sure of its spin.", "In ωB97M-V, MnS2⁺ at the neutral's structure is a mixture of spins (⟨S²⟩ is 4.48, against 2.00 for a pure triplet), and no energy is corrected for that.", "In ωB97M-V, MnS2⁻ at the neutral's structure is a mixture of spins (⟨S²⟩ is 6.67, against 6.00 for a pure quintet), and no energy is corrected for that.", "In ωB97M-V, MnS2 at the anion's structure is a mixture of spins (⟨S²⟩ is 5.37, against 3.75 for a pure quartet), and no energy is corrected for that."]}, "run_times": ["search over shapes, conformers and spins, with the learned potential OrbMol-v2, 2 runs (2 to 3 atoms): 9 to 12 s each on 4 vCPUs (AMD EPYC).", "ωB97X-D3(BJ) relaxations of a neutral species, with its vibrations, and its single points in four functionals and with spin–orbit coupling, and its ions at that structure, its Hartree–Fock orbitals and its dipole in small fields, in PySCF, 3 runs (1 to 3 atoms): 23 to 692 s each on 4 vCPUs (AMD EPYC).", "CCSD(T) in a quadruple-zeta basis, in PySCF, 9 runs (2 to 3 atoms): 64 to 368 s each on 8 vCPUs (AMD EPYC).", "search over the ions' shapes, conformers and spins, with the learned potential OrbMol-v2 (3 atoms): 26 s on 4 vCPUs (AMD EPYC).", "ωB97X-D3(BJ) relaxations of a cation, with its vibrations, and its single points in four functionals and with spin–orbit coupling, in PySCF, 3 runs (1 to 3 atoms): 10 to 600 s each on 4 vCPUs (AMD EPYC).", "ωB97X-D3(BJ) relaxations of an anion, with its vibrations, and its single points in four functionals and with spin–orbit coupling, in PySCF, 3 runs (1 to 3 atoms): 16 to 264 s each on 4 vCPUs (AMD EPYC).", "CCSD(T) in a quadruple-zeta basis, in PySCF, 3 runs (1 atoms): 6 to 7 s each on 4 vCPUs (AMD EPYC)."]}